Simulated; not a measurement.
{"formula": "CaHf(PO4)2", "space_group": "P-3m1", "property": "spin–orbit splittings at the band edges", "method": {"name": "r²SCAN with spin–orbit coupling", "program": "dft", "known_error": "In our tests on 11 semiconductors with no atom heavier than tellurium, r²SCAN's split-off energies were typically 5% under the measured ones (in Carrier and Wei, arXiv:cond-mat/0403409), while its gaps are usually too narrow, and its spin splittings have had only one test against measurement (Sakano et al., arXiv:1205.3005)."}, "notes": ["The bands, and so the gap, were made self-consistent with spin–orbit coupling, with no atom moved.", "The crystal has an inversion, which with time reversal keeps every level twofold, so no band's spins are split.", "The remaining notes are on the crystal's structure and ground state.", "The gap in r²SCAN is typically 20 to 30% too narrow, by our tests."], "caution": "The crystal's structure or ground state is in some doubt; see the notes after the results.", "values": {"r²SCAN_gap_without_the_coupling_eV": 4.62, "r²SCAN_gap_with_the_coupling_eV": 4.61, "valence_top_at": "K", "conduction_bottom_at": "Γ", "valence_spin_splitting_meV": 0, "valence_spin_splitting_coefficient_α_eV_Å": 0, "conduction_spin_splitting_meV": 0, "conduction_spin_splitting_coefficient_α_eV_Å": 0}, "structure": {"cell": {"a": 5.203, "c": 6.696}, "sites": [["Ca", "1a", 0, 0, 0], ["Hf", "1b", 0, 0, 0.5], ["P", "2d", "1/3", "2/3", 0.2178], ["O", "2d", "1/3", "2/3", -0.0054], ["O", "6i", 0.1735, 0.8265, 0.3024]], "relaxed_in": "r²SCAN", "starting_structure": "a calculated one from the Alexandria database"}, "ground_state": {"method": "r²SCAN", "program": "dft", "energy_above_hull_meV_per_atom": 76, "magnetic_order": "none"}, "notes_on_the_results": {"notes": ["Without the coupling, neither edge is a threefold level that lies clear of the other bands, so no split-off energy is given.", "The remaining notes are on the crystal's structure and ground state.", "The crystal lies 76 meV per atom above another structure of this formula, one built by analogy with a form of CaZrP₂O₈, in space group Pnma."]}, "run_times": {"this_property": ["r²SCAN+SOC single point with band energies (12 atoms, 72 k-points, with a search for the band edges over many further k-points): 10 s on 16 vCPUs (AMD EPYC)."]}}